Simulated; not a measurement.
{"step": "O3* → O2* + O*", "covered_by": "Cl*, 6 in the cell, or 5.6 a nm²", "face": "Rh(211)", "about": "Part of a network of reactions for the thermal atomic layer deposition of Rh on itself. The slab was cut from the crystal at rev-vdW-DF2's lattice (a = 3.811 Å), and is 8.4 Å thick, with its lowest 50% of atoms held. It has (111) terraces three atoms wide, between (100) steps. In rev-vdW-DF2's tests of this slab with Cl, CO and an adatom, a finer k-mesh than the energies' moved an energy of adsorption by up to 0.02 eV (1.3%), a wider cell (where the site was the same) by 0.006 eV (0.4%), and more held layers by 0.03 eV (1.7%), where the percentages are of those energies' mean size. The clean slab has no moment in rev-vdW-DF2, but r²SCAN+rVV10 has a magnetic state that is 2 meV an atom lower, which isn't used.", "method": "Plane-wave PAW DFT in our DFT code. rev-vdW-DF2 made the structures and vibrations, from starts that learned potentials proposed, and r²SCAN+rVV10, optB88-vdW and RPBE are single points on those structures. optB88-vdW is close kin to rev-vdW-DF2, so their agreement shows little. RPBE has no dispersion, so it binds large fragments too weakly, to the slab and to each other. A star marks what is adsorbed. Energies are electronic, with no zero-point energy unless they say so. PET-MAD ran with D3 dispersion. The slab is Rh72, with its lowest 36 atoms held, in a cell of 1.07 nm² by 25 Å, with a dipole correction. Its k-mesh is 2×2 shifted for structures and 3×3 for energies, which are extrapolated from a Gaussian smearing of 0.2 eV. Each energy had a search for lower electronic states. rev-vdW-DF2's also tested for a magnet, and the other methods have spin only where it found one. In a bond or a structure the slab's atoms are marked (s) and the layer's (l), and z is from the slab's highest atom under the layer alone. Atoms count as bonded within 1.22 times the sum of their covalent radii plus 0.1 Å, and hollows of different stacking aren't told apart. Wavenumbers are with the slab held still, so by the reduced mass the stretch of a bond to one of its atoms is too low, by up to about half where that atom is much the lighter. The layer is held still too, so the stretch of a heavy atom's bond to one of its light atoms can be several times too low. The layer's copies are spectators, and whatever the equation names is added to them. Every structure has that same count, which stay whole on the slab but are arranged anew, and its energy is taken against the layer alone, as its own search arranged it, which needn't be the lowest way. What is added can squeeze the spectators into the rest of a small cell, which can cost more than on a wide face at this coverage. Only a metal atom that is added, bare or in a complex, may bond to spectators, and not if one of its ligands is their like. Any other bond to one counts as another species, and so as another step. Whether such a layer would form, or last at a process's temperature, isn't tested here. Each reactant and product is at its lowest found, in a cell of its own with the whole layer. But O3* was sought by landing the free molecule, so a lower form may lie behind a barrier. A path may pass through such a form, and the values still count from the given one.", "the_layer_alone_in_rev-vdW-DF2": {"copies_by_their_bonds": {"Cl to 3 Rh": 3, "Cl to 2 Rh": 3}}, "search": "The learned potential PET-MAD began 18 scans and 40 guesses with the bonds half made, tried tops in 112 further arrangements of the spectators, and refined the lowest. DFT tried 3 of its lowest paths, and a lower one may exist. Moves between sites, of the spectators too, are taken to be faster than the step.", "known_errors": ["Against 15 barriers of small molecules on Ru, Rh, Ir and NiAl, derived from measurements (three are those of functionals that match molecular beams, one of them RPBE), the mean absolute error was 0.41 eV (46% of the mean size) in rev-vdW-DF2, 0.50 (55%) in r²SCAN+rVV10, 0.35 (39%) in optB88-vdW and 0.16 (18%) in RPBE. On average rev-vdW-DF2 put the 7 from the gas 0.56 eV (77%) too low, the 5 splittings on the surface 0.29 eV (31%) too low and the 3 recombinations 0.28 eV (22%) too high. In rev-vdW-DF2, 29 differences between them of over 0.2 eV (0.87 on average) were 58% off, and 86% had the right sign. So rev-vdW-DF2 missed our pass mark (0.2 eV and 25%, with differences under 50% off and 85% right in sign). RPBE met it. Trends between faces are barely tested. No measured case had a halogen, a precursor or a large ligand, or was on Mo or a silicide.", "That check is of clean faces. Among spectators only two values were checked, water's binding among O on Ru and CO's barrier to burning among O on Rh (with 0.44 of a layer, against the measured 0.5), and the mean absolute error was 0.18 eV (20% of the mean size) in rev-vdW-DF2, 0.33 (37%) in r²SCAN+rVV10, 0.18 (21%) in optB88-vdW and 0.27 (30%) in RPBE. These are too few for a pass.", "A lower arrangement may exist. A fragment that is no step's reactant has seldom had such a start.", "Of 161 random states and tops on covered faces, a search twice as long from another seed found one lower by over 0.1 eV for 29 (18%), by 1.12 eV at most, and only a higher one for 25. It found one for 1 of the 2 that had none.", "In 14 random cases with no spin in the narrower cells, VASP's r²SCAN+rVV10 gave the saddles' heights over their two ends within 0.008 eV of this program's on average (1.0% of their mean size), and 0.04 eV at worst."], "outcome": "On the lowest proposed path DFT found no saddle, and its start relaxed straight to the products. The top is no stationary point: DFT relaxed it with its reacting coordinates held where PET-MAD's path was highest, and with springs on any other bond within the adsorbate that was about to part.", "top_above_the_free_molecule_eV": {"covered": {"rev-vdW-DF2": -2.54, "r²SCAN+rVV10": -3.09, "optB88-vdW": -2.57, "RPBE": -1.17, "range": "1.92 eV, 82% of their mean size (0.55 eV without RPBE)", "signs": "agree"}}, "top_above_the_products_eV": {"covered": {"rev-vdW-DF2": 1.3, "r²SCAN+rVV10": 1.37, "optB88-vdW": 1.3, "RPBE": 1.2, "range": "0.17 eV, 13% of their mean size (0.07 eV without RPBE)"}}, "entrance": "PET-MAD pressed the molecule through the layer onto the slab and lifted it off in several ways, and DFT relaxed only the highest point of the lowest one or two, with the height of its centre held and springs that keep its bonds from stretching far, which can raise it. A point whose layer then moved by over 0.8 Å is passed over, so the easiest way in may be lower. It lay 3.8 Å from the slab, and at -0.22 eV against the free molecule in rev-vdW-DF2. So no clear barrier over the gas was seen, but the potential may hide one further in.", "rates": {"about": "By transition-state theory, at kT/h over the highest in free energy of the top and the two sides, with no tunnelling, diffusion or count of equivalent paths. Where two fragments meet, a constant is per site, and is to be multiplied by both coverages. The adsorbate's atoms vibrate harmonically on a rigid slab, with imaginary modes and those under 50 cm⁻¹ raised to that, which understates the entropy of what is loosely bound. They leave out the layer's own vibrations and the entropy of its arrangements. The reactants apart have no energy here, so no rise to them is counted.", "°C": [200, 300, 400], "backward": {"rev-vdW-DF2_zero_point_change_to_the_top_eV": -0.03, "rev-vdW-DF2_prefactor_over_the_top_at_300_°C_per_s": "8.7e+12", "log10_rate_constant_per_s": {"rev-vdW-DF2": [-0.7, 1.7, 3.4], "r²SCAN+rVV10": [-1.3, 1.2, 3.0], "optB88-vdW": [-0.6, 1.8, 3.5], "RPBE": [0.5, 2.7, 4.2], "range": [1.8, 1.5, 1.2], "range_without_RPBE": [0.7, 0.6, 0.5]}}}, "in_rev-vdW-DF2": {"apart": {"O*": "O to 3 Rh", "O2*": "O to 1 Rh; O to 2 Rh"}, "along_the_path": {"top": {"eV_against_the_top_on_the_structures_mesh": 0.0, "parting_O2–O3_Å": 1.48, "bonded": "O to 2 Rh (×2)"}, "after": {"eV_against_the_top_on_the_structures_mesh": -0.64, "parting_O2–O3_Å": 2.64, "bonded": "O to 2 Rh (×2)"}}, "at_the_top": {"bonds_to_the_slab_Å": {"O1–Rh(s)": [2.05, 2.1], "O3–Rh(s)": [2.04, 2.08]}, "own_bonds_Å": {"O1–O2": 1.44, "O2–O3": 1.48}, "bader_charge_e": -0.89, "bader_charges_e": {"O1": -0.42, "O2": -0.03, "O3": -0.44}, "work_function_eV": {"the_layer_alone": 5.68, "with_it": 5.66}, "wavenumbers_cm-1": "314i 151 177 305 360 388 421 509 705", "to_the_nearest_spectators_Å": ["O2–Cl(l) 3.12", "O1–Cl(l) 3.58", "O3–Cl(l) 3.88"], "structure_Å": "O1 0.00 0.00 0.66; O2 -0.71 1.01 1.39; O3 -1.88 1.53 0.64; Rh(s) 0.36 0.21 -1.40; Rh(s) -1.10 -1.60 -0.01; Rh(s) -1.73 1.92 -1.39; Rh(s) -3.21 0.13 -0.01; Cl(l) 1.25 3.43 1.55; Cl(l) -2.99 -1.75 1.55; Cl(l) -2.48 5.31 1.22"}}, "notes": ["O3* has no energy on this layer, as no state was found in which both stay whole, with no bond between them that would count as another species.", "On the clean face's lowest proposed path DFT found no saddle, as it only falls towards the products, so there is no top to compare."], "doubts": ["Some of these results are doubtful; see the notes after them."], "notes_on_the_results": {"doubts": ["In rev-vdW-DF2 4 of 5 starts of O2* didn't stay as they were. The lowest of those became 2 O*, 1.46 eV below the given state, which may be short-lived.", "In rev-vdW-DF2 1 of 4 starts of O2* on the clean face didn't stay as they were. The lowest of those became 2 O*, 1.84 eV below the given state, which may be short-lived.", "On PET-MAD 7 of 40 starts of O2* on the clean face broke up, so it may split as it lands. Its state is only the lowest that stayed whole."]}, "run_times": ["a search for a fragment's layers with the learned potential PET-MAD (90 atoms): 3,252 s on 16 vCPUs (AMD EPYC).", "anneals by molecular dynamics, and relaxations with a learned potential, and not DFT (78 atoms): 102 s on one shared H100.", "relaxations with a learned potential, and not DFT (78 atoms): 1 s on one shared H100.", "rev-vdW-DF2 relaxation of a slab in our DFT code, 4 runs (78 atoms): 85 to 139 s each on 16 vCPUs (AMD EPYC).", "rev-vdW-DF2 single point on a slab in our DFT code, with a search for lower electronic states, 3 runs (78 to 81 atoms): 26 to 350 s each on 16 vCPUs (AMD EPYC).", "a search for a fragment's poses with the learned potential PET-MAD (75 atoms): 1,243 s on 16 vCPUs (Intel Xeon).", "a search for a step's saddles with the learned potential PET-MAD, 2 runs (75 to 81 atoms): 1,851 to 1,900 s each on 16 vCPUs (AMD EPYC, Intel Xeon).", "a search for a fragment's poses among spectators with the learned potential PET-MAD (81 atoms): 791 s on 16 vCPUs (AMD EPYC).", "rev-vdW-DF2 search for a saddle and its ends in our DFT code, with the learned potential PET-MAD choosing the steps (81 atoms): 1,327 s on 16 vCPUs (AMD EPYC).", "r²SCAN+rVV10 single point on a slab in our DFT code, with a search for lower electronic states, 2 runs (78 to 81 atoms): 196 to 249 s each on 16 vCPUs (AMD EPYC).", "optB88-vdW single point on a slab in our DFT code, with a search for lower electronic states, 2 runs (78 to 81 atoms): 69 to 74 s each on 16 vCPUs (AMD EPYC).", "RPBE single point on a slab in our DFT code, with a search for lower electronic states, 2 runs (78 to 81 atoms): 34 to 60 s each on 16 vCPUs (AMD EPYC).", "rev-vdW-DF2 force constants of an adsorbate by finite differences in our DFT code (81 atoms): 436 s on 16 vCPUs (AMD EPYC)."]}